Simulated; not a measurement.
{"subject": "Diffusion of one Pt adatom on Co(0001) under 3% of biaxial tension", "series": ["Adatoms on Co(0001) under 3% of biaxial tension, in which the adatom changes", "Pt adatoms on Co(0001), under strain, in which the biaxial strain changes"], "substrate": "The cell has Co₆₄ and one adatom, in 10.36 × 10.36 Å at 60°, and is 22.0 Å high. It was cut from the hcp crystal (a = 2.516 Å in RPBE, and r²SCAN+rVV10's c/a of 1.626), with close-packed rows along x, and its lowest 32 atoms are held. In RPBE the slab's moments of over 0.3 μB are all parallel. The clean slab was relaxed in each semilocal method, also from one random shake, which found nothing lower by over 0.02 eV. No other reconstruction was tried, whatever the real face does.", "method": {"RPBE": "Plane-wave PAW in the DFT code, with a cutoff of 420 eV (the middle of a smooth one), 3 × 3 k-points centred on Γ, Gaussian smearing of 0.15 eV extrapolated to zero, and a dipole correction. Spin is collinear, with a free moment. Each site and saddle is converged to 0.03 eV/Å on DFT's own forces, and each saddle's DFT curvature along its path is negative or nearly zero, unless a doubt says otherwise. Forces had an SCF tolerance of 1e-6 eV an atom, which is looser than the default. Each energy had the default, and the program's search for lower electronic states. In a magnetic slab that search keeps the order of the slab's moments.", "r²SCAN+rVV10": "Converged in the same way at its own lattice constant (-2.1%), with a cutoff of 570 eV. RPBE's points didn't give its barriers, so it had a search of its own, from those paths.", "search": "The learned potential PET-OMat-S v1.0.0, corrected to this case's 39 RPBE points, proposed the structures. From 6 unlike places it found 2 sites and traced 2 paths between sites, and 5 exchanges with one surface atom, of which DFT followed the lowest if it came within about 0.6 eV of the hops. Every energy here is DFT's, but which sites a saddle joins, and the stability of each point in other directions, rest on that corrected potential. An exchange that DFT didn't follow can still end far below the adatom's lowest site.", "left_out": "The energies have no zero-point or thermal part, and no spin–orbit coupling. The cell is neutral, and the surface has no defects but those named."}, "known_errors": ["No measurement on a strained, capped, alloyed or partly covered metal was compared. Against 87 measured barriers on flat faces, mostly of metals, r²SCAN+rVV10's median error is 26% (0.08 eV), more often too high than too low, which misses our mark of 20%. Between cases that share an adatom or a substrate and differ by over 0.1 eV, it has the right order in 169 of 186 pairs, with a mean error of 47% of the mean difference. The measurements have errors too, and those of different laboratories sometimes differ severalfold. On the 67 that all three have, the median errors are 25% in r²SCAN+rVV10, 26% in PBEsol and 19% in RPBE.", "Against 26 measured adsorption energies of metal atoms, nearly all on metals, r²SCAN+rVV10's median error is 26% (0.53 eV; always guessing the measured median gives 15%), and it binds too strongly in 21. That misses our mark of 10%.", "A harder search from other starts, begun on another potential, was made for 24 random cases of this sort. It changed none of 31 barriers by over 0.03 eV, and 2 more had a value in only one of the searches. Rearranged structures are only met by chance, and it met one over 0.1 eV below the usual search's lowest in 1 of those cases. In one its lowest site was 1.6 eV (20%) higher.", "In 15 random cases on flat metals, two more layers with a finer k-mesh and more vacuum changed barriers by a mean of 0.01 eV (2% of their mean size) and at most 0.03 eV, and adsorption energies by a mean of 0.04 eV (1% or less of their mean size) and at most 0.14 eV. In 1 case the larger cell gave no barrier. In one more the two cells' lowest sites were unlike structures, 2.8 eV apart.", "In 11 random cases on flat metals, a wider cell changed barriers by a mean of 0.01 eV (3% of their mean size) and at most 0.07 eV, and adsorption energies by a mean of 0.04 eV (1% of their mean size) and at most 0.11 eV. In one more the two cells' lowest sites were unlike structures, 1.1 eV apart."], "meanings": "An adsorption energy is from the clean slab and the free atom, and is negative where the atom binds. A barrier for hopping is the highest saddle on the lowest route that was found from the adatom's lowest site to a copy of it, less that site's energy. A structure counts as rearranged, and not as a site, if an atom of the slab has left its place, or if the adatom lies over 2 Å below where it would touch the slab from above (by covalent radii).", "energies_eV": {"barrier for hopping, in the easiest direction": {"RPBE": 0.161, "r²SCAN+rVV10": 0.094}, "adsorption energy": {"RPBE": -4.508, "r²SCAN+rVV10": -5.483}}, "rates_per_second": {"about": "At 25, 100, 250 and 400 °C, for crossing one copy of that saddle from the site that its barrier counts from, by transition-state theory with no tunnelling or recrossing. Every method takes RPBE's prefactors, which treat the adatom alone, on a held slab, as a quantum harmonic oscillator. The prefactors haven't been checked against measurements, and an error of 0.1 eV in a barrier changes a rate 49-fold at 25 °C and 5.6-fold at 400 °C.", "hopping, in the easiest direction": {"prefactor": "1.7e12, 1.7e12, 1.7e12, 1.7e12 (from vibrations of 2.0, 2.0 and 4.0 THz at the site, and 2.4 and 4.0 THz across the saddle)", "note": "The barrier is under 3 kT from 100 °C in r²SCAN+rVV10, and from 400 °C in RPBE. The motion is then no longer by separate hops, and the rate is only a scale.", "RPBE": "3.2e9, 1.1e10, 4.7e10, 1.0e11", "r²SCAN+rVV10": "4.3e10, 8.9e10, 2.1e11, 3.3e11"}}, "routes_in_RPBE": {"barrier for hopping, in the easiest direction": "Routes of this height span the whole plane. On the corrected potential one of them has 1 move, of 2.6 Å, and advances by (2.6, 0.0) Å."}, "sites_and_saddles_in_RPBE": {"lowest site": {"place": "an hcp hollow (above an atom of the second layer)", "nearest_neighbours_A": "3 Co at 2.43", "height_over_the_clean_slab's_outermost_atom_A": 1.88, "most_displaced_atom_of_the_slab": "Co, by 0.11 Å", "adatom's_Bader_charge_e": -0.54, "adatom's_Hirshfeld_moment_muB_along_the_top_layer's": 0.64, "change_in_the_work_function_eV": -0.11, "atoms_around_the_adatom_A": "Pt 0.00 0.00 0.00; Co 1.38 -0.80 -1.84; Co 0.00 1.59 -1.84; Co -1.38 -0.79 -1.84; Co 2.60 1.50 -1.87; Co 0.00 -3.01 -1.87; Co -2.61 1.50 -1.87; Co 0.00 0.00 -3.78"}, "saddle of the hop": {"energy_over_the_lowest_site_eV": 0.161, "place": "0.2 Å from a bridge", "nearest_neighbours_A": "1 Co at 2.39, 1 Co at 2.40, 1 Co at 2.63", "height_over_the_clean_slab's_outermost_atom_A": 1.87, "most_displaced_atom_of_the_slab": "Co, by 0.18 Å", "adatom's_Bader_charge_e": -0.55, "adatom's_Hirshfeld_moment_muB_along_the_top_layer's": 0.62, "change_in_the_work_function_eV": -0.12, "adatom's_rough_share_of_the_motion_along_the_path": 0.88, "atoms_around_the_adatom_A": "Pt 0.00 0.00 0.00; Co 0.53 -1.39 -1.88; Co -0.94 1.15 -1.88; Co 1.70 0.98 -1.75; Co -2.11 -1.22 -1.80; Co 3.06 -1.26 -1.88; Co 0.44 3.28 -1.88; Co -0.85 -0.49 -3.78; Co -3.47 1.02 -1.88; Co -0.86 -3.52 -1.88; Co 1.74 -0.49 -3.79"}}, "in_the_other_searches": {"r²SCAN+rVV10": {"lowest site": {"place": "an hcp hollow (above an atom of the second layer)", "nearest_neighbours_A": "3 Co at 2.38", "size_of_the_adatom's_moment_muB": 0.71}, "saddle of the easiest hop": {"place": "0.2 Å from an fcc hollow (above no atom of the second layer)", "nearest_neighbours_A": "2 Co at 2.37, 1 Co at 2.44", "size_of_the_adatom's_moment_muB": 0.72}}}, "clean_surface": {"work_function_eV": {"RPBE": 4.61, "r²SCAN+rVV10": 4.91}, "top_layer's_d_band_centre_from_the_Fermi_level_eV": {"RPBE": {"Co": -1.32}}, "largest_Hirshfeld_moment_of_an_atom_muB": {"RPBE": 1.84, "r²SCAN+rVV10": 1.9}}, "free_atom": {"moment_muB": {"RPBE": 2.0, "r²SCAN+rVV10": 2.0}}, "run_times": ["r²SCAN+rVV10 relaxation of a bulk metal in the DFT code (2 atoms): 14 s on 8 vCPUs (AMD EPYC).", "r²SCAN+rVV10 relaxation of a clean slab (64 atoms): 329 s on 16 vCPUs (AMD EPYC).", "RPBE relaxation of a bulk metal in the DFT code (2 atoms): 13 s on 8 vCPUs (AMD EPYC).", "RPBE relaxation of a clean slab, 2 runs (64 atoms): 28 to 183 s each on 16 vCPUs (AMD EPYC).", "search for sites and paths on the learned potential PET-OMat-S v1.0.0 (65 atoms): 139 s on 8 vCPUs (AMD EPYC).", "RPBE single points that steer the search in the DFT code, 5 runs (65 atoms): 80 to 202 s each on 16 vCPUs (AMD EPYC, AMD EPYC 9755, Intel Xeon 6975P-C).", "search for sites and paths on the learned potential PET-OMat-S v1.0.0, corrected to the DFT points so far, 4 runs (65 atoms): 183 to 308 s each on 8 vCPUs (AMD EPYC, Intel Xeon).", "RPBE points that settle a minimum, and its search for lower states, in the DFT code, 4 runs (65 atoms): 242 to 1,139 s each on 16 vCPUs (AMD EPYC, Intel Xeon).", "RPBE points that settle a saddle, and its search for lower states, in the DFT code, 2 runs (65 atoms): 613 to 849 s each on 16 vCPUs (AMD EPYC, Intel Xeon).", "RPBE single point of a clean slab, with the search for lower states, in the DFT code (64 atoms): 162 s on 16 vCPUs (AMD EPYC).", "RPBE states of a free atom in the DFT code (1 atoms): 24 s on 8 vCPUs (AMD EPYC).", "RPBE single points for the adatom's vibrations in the DFT code, 2 runs (65 atoms): 479 to 563 s each on 16 vCPUs (AMD EPYC 9755).", "r²SCAN+rVV10 single point of a clean slab, with the search for lower states, in the DFT code (64 atoms): 433 s on 16 vCPUs (AMD EPYC).", "r²SCAN+rVV10 states of a free atom in the DFT code (1 atoms): 323 s on 8 vCPUs (AMD EPYC).", "r²SCAN+rVV10 points that settle a minimum, and its search for lower states, in the DFT code, 2 runs (65 atoms): 601 to 1,605 s each on 16 vCPUs (AMD EPYC, Intel Xeon).", "r²SCAN+rVV10 points that settle a saddle, and its search for lower states, in the DFT code, 2 runs (65 atoms): 1,187 to 9,101 s each on 16 vCPUs (Intel Xeon).", "search for sites and paths on the learned potential PET-MAD-S v1.6.0, corrected to the DFT points so far, 2 runs (65 atoms): 257 to 432 s each on 8 vCPUs (AMD EPYC).", "r²SCAN+rVV10 single points that steer the search in the DFT code, 3 runs (65 atoms): 170 to 514 s each on 16 vCPUs (AMD EPYC 9755, Intel Xeon, Intel Xeon Platinum 8488C)."]}